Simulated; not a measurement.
{"formula": "AlN", "space_group": "P6_3mc", "property": "point defect", "of": {"defect": "La on Al's site"}, "method": {"name": "r²SCAN supercell at one k-point, searched from several starting structures in PBEsol, corrected for its size, and set against HSE06's band edges, with the energies of the states that are stable or nearly so from a larger supercell of 156 atoms", "program": "VASP 6.6.1, with our DFT code for the band edges and the permittivity, and pydefect 0.10.1 for the correction", "known_error": "This sort of defect wasn't checked systematically, but donors' levels deeper than 0.1 eV were 0.4 eV from measured ones on average, and anion vacancies' 0.6 eV, and localised holes were up to 0.8 eV too deep; formation energies were 0.5 eV off for Schottky and Frenkel pairs, nearly all in halides, and a like calculation of neutral oxygen vacancies was 0.8 eV off; those tests had no larger supercell."}, "notes": ["Charges from +2 to −4 were calculated, in a supercell of 64 atoms whose images lie 9.6 Å apart. There, at one mean-value k-point, away from Γ, VASP relaxed 30 defect structures with PBEsol, and then, with r²SCAN, the best at each charge that the defect held. A relaxation stops, often at its first step in the second functional, once it is predicted to gain under 4 meV more in the first or 8 meV in the second, and that gain is counted. One that runs out of steps may have up to 50 meV left. The size correction (after Kumagai and Oba) uses a static permittivity of 7.7 to 9.1 by axis.", "Where La has a partly filled d or f shell, its levels are less sure, since r²SCAN misplaces such a shell.", "An electron that might trap itself beside it wasn't sought. This La has no valence electron left to give once the defect's charge is 0, so at +2 the further holes are on the host's atoms. Only the nearest neighbours are listed, so longer bonds may be left out. HSE06 often makes so wide a gap too narrow, by a few tenths of an eV or, in the widest, by over 2 eV, so levels may lie further from one edge or both than is given, and one just inside the true gap may be missed. The edges' error also passes into the formation energies of charged states, and of those with a shallow or localised carrier.", "The remaining notes are on the crystal's structure and ground state.", "The gap in r²SCAN is typically 20 to 30% too narrow, by our tests."], "caution": "Some of these results are doubtful; see the notes after them.", "structure": {"cell": {"a": 3.107, "c": 4.979}, "sites": [["Al", "2b", "1/3", "2/3", 0], ["N", "2b", "1/3", "2/3", 0.3816]], "relaxed_in": "r²SCAN", "starting_structure": "a measured one from the Crystallography Open Database"}, "values": {"host_band_gap_eV": 5.6, "stable_charges": [1, 0], "further_charges_may_be_stable": true, "transition_levels": [{"charges": "+1/0", "above_valence_band_eV": 0.9, "below_conduction_band_eV": 4.7, "kind": "hole localised at the defect"}], "formation_energy_with_fermi_level_at_valence_band_top_eV": {"+1": 2.23, "0": 3.13, "-1": 8.99, "-2": 15.28}, "formation_energy_with_fermi_level_in_mid_gap_eV": 3.13, "growth_for_these_energies": {"favours_the_defect": "most", "chemical_potentials_from_elements_at_0_K_eV": {"La": -0.45, "Al": -0.59}, "in_equilibrium_with": ["solid La₂AlN₃ (structure by analogy)"]}, "unpaired_electrons": {"+1": 1, "0": 0}, "capture_of_a_carrier": {"charge_before": 1, "captures": "electron", "zero_phonon_line_eV": 4.7, "relaxation_energy_eV": 0.68, "mean_phonon_energy_meV": 69, "huang_rhys_factor": 9.9, "classical_barrier_to_nonradiative_capture_eV": 5.97, "emission_peak_if_radiative_eV": 4.02, "emission_width_at_300_K_eV": 0.55}}, "ground_state": {"method": "r²SCAN", "program": "our DFT code", "energy_above_hull_meV_per_atom": 0, "magnetic_order": "none"}, "notes_on_the_results": {"notes": ["Aligned by the mean electrostatic potential, HSE06's valence-band top lies 0.67 eV below r²SCAN's, and its conduction-band bottom 0.02 eV above r²SCAN's, whose gap is 4.91 eV with the supercell's settings. Unless it is said below, a deep level stays put while those edges move, so its depth changes by that edge's shift.", "With r²SCAN, VASP also relaxed the states that are stable or nearly so in a larger supercell, of 156 atoms whose images lie 12.3 Å apart, and corrected them likewise. That changed their energies by −0.05 eV at +2, −0.04 eV at +1, −0.08 eV at +1 with the hole trapped, −0.05 eV at 0 and −0.07 eV at −1. The results include those changes, while the structures, the relaxation that follows a capture and any other state's energy are the first cell's. Counting from the valence-band top, the first cell alone gave (+2/+1) unsettled at 0.05 eV; (+1/0) at 0.87 eV.", "At the level (+1/0) the hole is localised on and around one N (one with 3 Al and 1 La neighbours). Its energy is taken from the orbital that it empties, in the distorted cell with that orbital filled, since r²SCAN would spread it out, and moves with the valence-band top from r²SCAN to HSE06. No negative state was found to be stable in the gap (though the crossing (0/−1) lies only 0.26 eV inside the conduction band).", "At a charge of 0, it has 4 N at 2.27 to 2.33 Å, where Al had 4 N at 1.89 Å. At a charge of +2, it has 4 N at 2.18 to 2.29 Å, where Al had 4 N at 1.89 Å, and lies 0.3 Å off the site. At a charge of +1 the defect has the localised hole. 51% of its orbital is on one N, with 21% on one La nearby. The N's 3 bonds to Al, of 1.84 Å, lengthen by between 0.05 and 0.09 Å, and its bond to La, of 2.27 Å, shortens by 0.02 Å.", "At a charge of +1 the defect can capture an electron from the conduction-band bottom, which frees 4.70 eV. The atoms then move, by 2.4 amu^½ Å in mass-weighted distance, and give 0.68 eV to phonons, so the emission peaks at 4.02 eV. Of that relaxation, 0.24 eV is the correction for the cell's size, mostly for the ions' polarisation beyond it. The motion and its forces are only those within the cell. By the forces that set off that motion, the phonons' mean energy is 69 meV, and so the Huang–Rhys factor is 9.9. That makes the band 0.51 eV wide at half its height in the cold, and 0.55 eV at 300 K. The two states' parabolas cross 6.0 eV up, which is the classical barrier to capture without light. Any error in HSE06's gap passes into these energies. Stiff modes rule the phonons' mean energy, so the Huang–Rhys factor is a lower bound. In our tests in GaN, this method's emission peaks were 0.15 to 0.9 eV too low.", "The energy at a charge of +2 turns on whether one of its orbitals shifts with a band edge from r²SCAN to HSE06, so neither that nor its levels are settled. Whether a charge more positive than +1 is stable isn't known, since that turns on an energy that this method can't give.", "These numbers aren't settled, and are only for information. With the Fermi level at the valence-band top, the formation energy came out at 2.21 eV at a charge of +2. Counted from the valence-band top, the runs put the level (+2/+1) at 0.02 eV.", "With the Fermi level at the valence-band top, the formation energy is 21.96 eV at a charge of −3 and 29.07 eV at −4. By these runs those charges are never stable, and in a larger cell the defect may not keep them.", "N₂ is taken as no richer than at 1000 K and 1 bar, and all else is at 0 K. The supercell's shape and volume were held, and the strain around this La reaches its images, so the formation energies may be too high or too low.", "The functionals r²SCAN and DD-RSH-CAM agree that this defect can turn positive (a donor level), and that it is stable at a charge of +1 and 0. A level counts here however deep it is, and needn't dope the crystal. Further charges may be stable in each. The defect has no settled list of charges in HSE06. The one level that can be compared is (+1/0): r²SCAN and DD-RSH-CAM put it 16% and 19% of the way up their gaps, and differ by 3% of the gap. Levels that aren't settled in HSE06 are left out of this comparison, and the functionals may differ more on those. These results aren't independent: each hybrid starts from r²SCAN's structures and spins and tries no other charge, and r²SCAN takes HSE06's band edges.", "Across a series of dopants on Al's site in this crystal, r²SCAN, HSE06 and DD-RSH-CAM mostly agree on the trend of the levels that all three give as values. Among 11 dopants, 52 pairs of those levels have the same charges and lie at least 5% of the gap apart in some functional, and all three put 49 of these pairs in the same order. That leaves out any level that one of them doesn't settle, on which they may agree less. On whether a dopant can turn positive, negative, both or neither anywhere in the gap, they agree for 10 of the 13 whose stable charges all three give.", "The remaining notes are on the crystal's structure and ground state.", "Only estimates put some other structures of this formula higher, so one may still be lower. They rest partly on a stored DFT result in our DFT code's r²SCAN, and partly on structures that a learned potential relaxed, and DFT didn't."]}, "run_times": {"this_property": ["Our DFT code, r²SCAN single point (4 atoms, 320 k-points): 4 s on 4 vCPUs (AMD EPYC).", "Our DFT code, HSE06 single point (4 atoms, 144 k-points): 3 s on 16 vCPUs (AMD EPYC).", "Our DFT code, r²SCAN single point with band energies (4 atoms, 600 k-points, bands at 4 k-points): 4 s on 4 vCPUs (AMD EPYC).", "Our DFT code, r²SCAN DFPT Γ-point phonons, permittivity and Born charges with their ground state (4 atoms, 320 k-points, further k-points of its own for the field's response): 8 s on 4 vCPUs (Intel Xeon).", "pydefect, finite-size charge corrections, 44 runs: 2 to 4 s each on 4 vCPUs, summing to 1.9 min.", "Its runs, timed or not, include those on the perfect crystal, and any on an element, but not those behind its hull of competing phases."]}}